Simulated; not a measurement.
{"material": "amorphous Al₃₈Hf₃₇Si₂₅ oxide", "family": "amorphous high-κ oxides", "design": {"base": "Hf", "second": "Si", "second_percent": 25, "third": "Al", "third_percent": 38, "fourth": null, "fourth_percent": 0, "nitrogen": 0}, "nominal_atomic_percent": {"Al": 13.52, "Hf": 13.17, "O": 64.41, "Si": 8.9}, "method": "One cell of this glass, which learned potentials quenched from the melt and DFT then relaxed. One cell's values scatter about the glass's. Springs kept the hot anions from pairing. So fast a quench leaves more disorder than a real glass has, and the composition may really crystallise or unmix. VASP then calculated the cells in r²SCAN+rVV10 at one k-point, without spin. A cell counts as relaxed if no force is over 0.15 eV/Å. A learned potential proposes how the ions follow a strain or a field, and directions in which it slides are pinned. That can leave one cell's modulus a fifth too high. The moduli are Voigt's averages, an upper bound. Neighbours are counted within 1.32 times the cation's usual distance to its three nearest anions, and their means are over the cations. The mean bond length averages each kind of bond's median. The formation energy is from the elements' crystals and molecules, whose runs had their own cutoff and k-meshes, with no correction. The electrons' responses are plain r²SCAN's. The spectrum is of independent electrons on a finer mesh, with the empty bands raised by HSE06's shift. Tauc's line is fitted where α is 30,000 to 200,000 per cm, and no gap is given where it ends well below the cells' lowest transitions. The index is at 633 nm, from ε∞ in a finite field, with that spectrum's dispersion.", "check_against_measurements": {"summary": "Against measurements on dense films and bulk glasses of oxides and oxynitrides, this method's mean error, and its root-mean-square error in a change, were: density 1% low and 5% (45 cases); Young's modulus 18% low and 21% (29 cases); index 1% high and 3% (34 cases); dielectric constant κ 3% low and 37% (76 cases); Tauc gap 13% low and 23% (31 cases, and 1 with no value). Over amorphous materials of all sorts, they were 1% high and 2% for 50 bond lengths, and 1% high and 13% for 53 coordination numbers. No formation energy or thermal conductivity was compared.", "properties": {"density": {"bar": "met", "least_change_taken_as_resolved": "12%"}, "Young's modulus": {"bar": "missed, with an error in a change of 21% (23% among films), against a bar of 11% and 64% for predicting no change", "least_change_taken_as_resolved": "26%"}, "refractive index": {"bar": "missed, with an error in a change of 4.1% among films, against a bar of 3.5% and 19% for predicting no change", "least_change_taken_as_resolved": "7%"}, "dielectric constant κ": {"bar": "missed, with an error in a change of 37% (45% among films), against a bar of 15% and 90% for predicting no change", "least_change_taken_as_resolved": "57%"}, "Tauc gap": {"bar": "missed, with an error in a change of 23%, against a bar of 9% and 39% for predicting no change", "least_change_taken_as_resolved": "26%"}, "mean bond length": {"bar": "missed, with an error in a change of 2.7% among films, against a bar of 2% and 22% for predicting no change", "least_change_taken_as_resolved": "4%"}, "mean coordination number": {"bar": "missed, with an error in a change of 13% (15% among films), against a bar of 10% and 69% for predicting no change", "least_change_taken_as_resolved": "17%"}}}, "atoms_in_the_cell": {"Al": 14, "Hf": 13, "O": 65, "Si": 9}, "density_g_per_cm3": 5.384, "youngs_modulus_gpa": 108.182, "mean_coordination": 4.972, "mean_bond_length_angstrom": 1.908, "formation_energy_ev_per_atom": -3.305, "static_dielectric_constant": 10.184, "refractive_index": 1.783, "tauc_gap_ev": 6.061, "bulk_modulus_gpa": 90.209, "shear_modulus_gpa": 41.605, "electronic_dielectric_constant": 3.116, "hse06_gap_between_levels_at_gamma_ev": 5.886, "failures": [], "structure_from_the_learned_potential": {"cubic_cell_side_angstrom": 10.724, "positions_angstrom": {"Al": [[5.742, 7.126, 9.099], [0.126, 4.073, 5.28], [8.027, 6.11, 7.254], [7.12, 2.529, 5.716], [1.189, 9.828, 2.409], [6.097, 8.498, 5.078], [3.006, 5.271, 10.025], [0.505, 6.717, 0.773], [5.788, 4.267, 7.474], [4.853, 9.991, 10.177], [2.828, 7.863, 9.77], [6.82, 8.23, 1.257], [9.529, 8.827, 7.617], [5.598, 10.105, 7.629]], "Hf": [[8.616, 6.085, 10.067], [8.535, 1.124, 2.126], [6.316, 3.245, 0.308], [9.868, 1.341, 9.768], [4.398, 5.804, 2.799], [1.367, 6.96, 3.831], [0.064, 3.896, 1.84], [1.365, 3.243, 7.838], [9.514, 9.123, 3.836], [4.198, 9.108, 2.213], [9.855, 9.318, 0.347], [4.007, 2.097, 9.105], [3.66, 3.271, 5.27]], "O": [[8.141, 10.672, 3.914], [8.379, 1.366, 6.254], [0.62, 5.83, 5.448], [10.267, 10.515, 2.478], [8.476, 5.845, 5.626], [6.886, 7.217, 10.504], [2.782, 10.406, 2.382], [6.404, 5.903, 7.997], [0.732, 10.668, 0.161], [7.422, 3.08, 4.02], [10.329, 3.676, 3.703], [4.177, 5.005, 6.785], [3.599, 4.959, 0.985], [1.769, 3.007, 1.426], [6.83, 9.573, 6.384], [5.624, 7.4, 2.297], [4.059, 6.548, 9.33], [9.228, 9.62, 5.89], [0.681, 8.355, 1.496], [0.083, 7.706, 7.231], [4.329, 10.408, 6.502], [5.706, 5.177, 4.254], [9.682, 10.013, 8.969], [1.7, 3.409, 5.715], [1.313, 5.281, 7.9], [9.739, 2.355, 1.071], [10.46, 3.206, 9.105], [3.742, 8.727, 0.241], [5.474, 3.058, 6.171], [5.326, 8.816, 8.801], [4.3, 2.516, 0.607], [8.33, 2.219, 8.875], [5.847, 9.723, 0.96], [1.098, 5.772, 2.296], [8.628, 0.216, 0.362], [9.062, 5.149, 8.356], [5.968, 4.391, 1.959], [5.055, 7.377, 5.825], [1.102, 1.12, 8.713], [7.586, 7.919, 4.307], [10.023, 7.53, 10.285], [5.091, 9.665, 4.105], [3.278, 0.346, 9.988], [7.587, 3.782, 7.041], [6.309, 0.894, 5.207], [3.121, 7.519, 2.833], [0.88, 8.957, 4.011], [3.799, 1.424, 4.559], [5.514, 0.557, 8.979], [9.893, 7.111, 3.752], [5.473, 3.484, 9.082], [2.644, 3.663, 9.467], [3.655, 3.701, 3.136], [1.9, 9.115, 9.005], [3.187, 5.801, 4.566], [8.019, 5.491, 3.037], [6.882, 1.809, 1.458], [8.266, 7.648, 8.061], [10.065, 5.349, 0.62], [8.464, 8.616, 1.783], [10.139, 3.406, 6.744], [3.222, 2.347, 7.341], [2.539, 7.193, 6.577], [1.829, 6.537, 10.371], [7.72, 4.47, 10.654]], "Si": [[3.312, 3.384, 1.566], [9.023, 3.478, 8.012], [8.451, 6.513, 4.198], [3.827, 6.372, 5.999], [7.882, 0.007, 5.595], [1.752, 10.607, 9.585], [1.067, 6.521, 6.92], [6.829, 4.411, 3.361], [4.785, 0.298, 5.089]]}}, "structure_relaxed_by_dft": {"cubic_cell_side_angstrom": 10.717, "positions_angstrom": {"Al": [[5.74, 7.124, 9.086], [0.114, 4.082, 5.274], [8.017, 6.097, 7.243], [7.116, 2.527, 5.713], [1.19, 9.832, 2.408], [6.098, 8.486, 5.075], [3.003, 5.263, 10.014], [0.506, 6.711, 0.766], [5.776, 4.264, 7.46], [4.852, 9.988, 10.18], [2.834, 7.855, 9.753], [6.819, 8.223, 1.262], [9.522, 8.822, 7.622], [5.594, 10.105, 7.632]], "Hf": [[8.613, 6.105, 10.053], [8.539, 1.131, 2.139], [6.325, 3.235, 0.277], [9.848, 1.344, 9.779], [4.395, 5.796, 2.79], [1.359, 6.962, 3.801], [0.069, 3.905, 1.834], [1.352, 3.233, 7.818], [9.52, 9.117, 3.839], [4.197, 9.095, 2.217], [9.851, 9.315, 0.36], [3.993, 2.096, 9.096], [3.651, 3.279, 5.269]], "O": [[8.147, 10.668, 3.922], [8.372, 1.368, 6.275], [0.625, 5.834, 5.434], [10.253, 10.507, 2.468], [8.487, 5.834, 5.619], [6.879, 7.233, 10.489], [2.789, 10.399, 2.385], [6.392, 5.902, 7.978], [0.744, 10.647, 0.183], [7.429, 3.067, 4.01], [10.315, 3.68, 3.693], [4.17, 4.995, 6.777], [3.598, 4.951, 0.977], [1.768, 3.0, 1.411], [6.824, 9.564, 6.383], [5.629, 7.392, 2.304], [4.064, 6.539, 9.324], [9.223, 9.613, 5.902], [0.677, 8.334, 1.529], [0.076, 7.7, 7.228], [4.327, 10.412, 6.507], [5.698, 5.16, 4.25], [9.676, 10.005, 8.975], [1.688, 3.419, 5.705], [1.305, 5.275, 7.894], [9.745, 2.35, 1.067], [10.439, 3.198, 9.087], [3.734, 8.719, 0.242], [5.47, 3.052, 6.16], [5.318, 8.813, 8.797], [4.307, 2.514, 0.593], [8.291, 2.245, 8.915], [5.845, 9.716, 0.968], [1.114, 5.753, 2.277], [8.621, 0.213, 0.374], [9.048, 5.146, 8.356], [5.959, 4.371, 1.947], [5.052, 7.371, 5.82], [1.1, 1.127, 8.73], [7.586, 7.909, 4.307], [10.032, 7.531, 10.28], [5.094, 9.655, 4.108], [3.282, 0.347, 9.988], [7.576, 3.783, 7.035], [6.313, 0.891, 5.206], [3.121, 7.508, 2.825], [0.882, 8.959, 4.014], [3.808, 1.433, 4.55], [5.518, 0.564, 8.983], [9.892, 7.102, 3.738], [5.461, 3.482, 9.06], [2.629, 3.659, 9.454], [3.652, 3.696, 3.132], [1.907, 9.112, 8.994], [3.181, 5.798, 4.559], [8.011, 5.48, 3.026], [6.897, 1.822, 1.453], [8.269, 7.629, 8.066], [10.053, 5.348, 0.613], [8.46, 8.605, 1.795], [10.123, 3.408, 6.734], [3.212, 2.346, 7.325], [2.54, 7.19, 6.586], [1.835, 6.536, 10.363], [7.698, 4.506, 10.658]], "Si": [[3.316, 3.373, 1.561], [9.009, 3.478, 8.014], [8.449, 6.502, 4.186], [3.82, 6.367, 5.993], [7.879, 0.007, 5.602], [1.754, 10.599, 9.588], [1.064, 6.517, 6.913], [6.819, 4.394, 3.346], [4.782, 0.299, 5.085]]}}, "run_times": ["melt and quench on the learned potential PET-MAD-S 1.6 (with VASP's single points, to correct its pressure), 6 runs (96 to 104 atoms): 4,236 to 12,791 s each on 4 vCPUs (AMD EPYC, Intel Xeon).", "r²SCAN+rVV10 relaxation in VASP, 6 runs (96 to 104 atoms): 194 to 612 s each on 16 vCPUs (AMD EPYC, Intel Xeon).", "r²SCAN response to a field in VASP, 4 runs (101 to 104 atoms): 1,368 to 1,709 s each on 16 vCPUs (AMD EPYC).", "r²SCAN+rVV10 force constants in VASP, 4 runs (101 to 104 atoms): 686 to 754 s each on 16 vCPUs (AMD EPYC).", "r²SCAN+rVV10 elastic constants in VASP, 6 runs (96 to 104 atoms): 592 to 1,403 s each on 16 vCPUs (AMD EPYC, Intel Xeon).", "HSE06 levels in VASP, 4 runs (101 to 104 atoms): 127 to 223 s each on 16 vCPUs (AMD EPYC, Intel Xeon).", "r²SCAN optical spectrum in VASP, 4 runs (101 to 104 atoms): 359 to 727 s each on 16 vCPUs (AMD EPYC, Intel Xeon)."]}